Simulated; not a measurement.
{"formula": "CrNiRh2", "space_group": "Pmmm", "property": "orbital make-up of the electronic states", "method": {"name": "r²SCAN, with Löwdin's projections of the states", "program": "our DFT code", "known_error": "In our tests on 61 crystals, our DFT code and VASP agreed within 0.05 eV on a centre and 1 point on a share nine times in ten, but another choice of orbitals often changes a share by 10 to 60% of itself, and typically moves a centre by 0.1 eV, or by 0.3 for an early metal's d and 0.7 for a metal's p."}, "notes": ["Our DFT code projects the states on free atoms' orbitals, made orthogonal by Löwdin's method, and our own script averages over energy, so counts and shares are approximate.", "A shell's centre is the mean energy of the middle 80% of its filled states, over all its element's atoms, and its marks are the means around their 10% and 90% points. Its count includes its share of the bonds, so a formally empty shell has one too.", "Energies are from the Fermi level, and states are counted down to −12 eV, or −17 for Cr 3d. A shell may have gaps between its marks, so its centre is a mean and needn't be a level. Weight in a distant band can pull a mark far out, and the centre too.", "Densities of states are of both spins, and are converged to about 5%, except beside narrow peaks and in dips. Those at the Fermi level are averaged over about 0.1 eV, so beside a steep edge they take in its tail.", "The rest of the states lies in shells that aren't named, such as most elements' outer s, or in no orbital, as between the atoms. Most metals' empty p shells aren't projected on, so their neighbours' counts and shares take in part of that weight.", "The remaining notes are on the crystal's structure and ground state.", "r²SCAN puts the magnetic metals Cr, Fe and Co too low in energy beside many of their compounds, so one that has been made can seem unstable, most of all where that element is among its competing phases.", "r²SCAN can give a metal moments that are too large, or that the real one lacks, and can choose the wrong order."], "structure": {"cell": {"a": 2.673, "b": 3.599, "c": 5.32}, "sites": [["Cr", "1a", 0, 0, 0], ["Ni", "1c", 0, 0, 0.5], ["Rh", "2t", 0.5, 0.5, 0.2525]], "relaxed_in": "r²SCAN", "starting_structure": "a calculated one from the Alexandria database"}, "values": {"filled_shells": {"Cr 3d": {"electrons_per_atom": 4.9, "centre_eV": -2.22, "lower_mark_eV": -4.6, "upper_mark_eV": -0.5}, "Ni 3d": {"electrons_per_atom": 8.8, "centre_eV": -1.92, "lower_mark_eV": -4.0, "upper_mark_eV": -0.4}, "Rh 4d": {"electrons_per_atom": 8.3, "centre_eV": -2.92, "lower_mark_eV": -5.0, "upper_mark_eV": -0.6}}, "states_at_the_fermi_level_per_eV_per_atom": 1.13, "mean_states_per_eV_per_atom_in_ranges_from_the_fermi_level": {"−1.5 to 0 eV": 1.66, "−0.3 to 0 eV": 1.41, "0 to 0.3 eV": 0.98, "0 to 1.5 eV": 0.77}, "shares_at_the_fermi_level_percent": {"Rh 4d": 42, "Ni 3d": 30, "Cr 3d": 19, "the rest": 9}, "states_at_the_fermi_level_per_eV_per_atom_of_its_element": {"Cr 3d": 0.86, "Ni 3d": 1.36, "Rh 4d": 0.95}}, "ground_state": {"method": "r²SCAN", "program": "our DFT code", "energy_above_hull_meV_per_atom": 63, "magnetic_order": "antiferromagnetic"}, "notes_on_the_results": {"notes": ["Within 1.5 eV of the Fermi level the density of states, per eV and atom and averaged over about 0.1 eV, is highest (1.89) at −0.90 eV. Within 1.5 eV of the Fermi level it is lowest (0.45) at +1.40 eV."]}, "run_times": {"this_property": ["Our DFT code, r²SCAN single point with density of states (8 atoms, 448 k-points, 2,925-point k-mesh for the density of states, spin-polarised): 22 s on 16 vCPUs (AMD EPYC)."]}}